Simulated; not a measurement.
{"formula": "Co3SnO8", "space_group": "P6_3mc", "property": "magnetic ordering temperature, exchange couplings and magnons", "method": {"name": "r²SCAN+U (U = 2.3 eV on Co) fit to collinear orders' energies, with a classical Monte Carlo", "program": "The DFT code and UppASD 6.0.2", "known_error": "On oxides and fluorides with a U it was mostly too low, and came within a quarter of the measured ordering temperature for 7 of 9 in our first test but only 1 of 11 in a second, where it gave 0.1 to 2 times the measured one, and it was far too high for a ferromagnetic iodide."}, "notes": ["These values belong to the calculated collinear order, which may well not be the real one, and another order would have others.", "The couplings are from the energies of collinear orders, with the relaxed crystal held. 17 runs were made, in cells of up to 48 atoms. The k-meshes have 24 to 48 points.", "The model leaves out anisotropy, which can hold a collinear order against a small gain.", "The Curie–Weiss temperature is much rougher than an ordering temperature, and can have the wrong sign where couplings compete.", "A coupling's neighbours are the number of such pairs that an atom of its first site has, on average.", "With the same couplings, quantum spins S would have mean-field and Curie–Weiss temperatures (S + 1)/S times as large as these classical ones.", "With a U the couplings and magnons may still be too strong. Classical spins order too low, which can hide that in the temperature.", "The values leave out spin–orbit coupling.", "The remaining notes are on the crystal's structure and ground state.", "In our tests on oxides, the gap in r²SCAN with a U missed measured ones by 0.5 eV on average, and was about as often too wide as too narrow.", "r²SCAN+U can choose the wrong magnetic order, or give one to a crystal that really has none."], "caution": "Some of these results are doubtful; see the notes after them.", "structure": {"cell": {"a": 5.61, "c": 9.236}, "sites": [["Co", "6c", 0.1675, 0.8325, 0], ["Sn", "2b", "1/3", "2/3", 0.2785], ["O", "2a", 0, 0, 0.105], ["O", "2b", "1/3", "2/3", 0.8937], ["O", "6c", 0.1571, 0.8429, 0.3959], ["O", "6c", 0.4838, 0.5162, 0.1129]], "relaxed_in": "r²SCAN+U (U = 2.3 eV on Co)", "starting_structure": "a calculated one from the Alexandria database"}, "values": {"curie_temperature_K": null, "mean_field_temperature_K": null, "curie_weiss_temperature_K": 15, "model_keeps_the_order": false, "magnon_bandwidth_meV": null, "mean_spins_with_what_they_induce_μB": {"Co": 1.0}, "chief_couplings": [{"pair": "Co–Co", "distance_Å": 2.79, "neighbours": 2, "J_meV": 1.49}, {"pair": "Co–Co", "distance_Å": 2.82, "neighbours": 2, "J_meV": 1.22}, {"pair": "Co–Co", "distance_Å": 4.86, "neighbours": 4, "J_meV": -0.38}, {"pair": "Co–Co", "distance_Å": 4.9, "neighbours": 4, "J_meV": 0.12}, {"pair": "Co–Co", "distance_Å": 5.61, "neighbours": 4, "J_meV": -0.15}, {"pair": "Co–Co", "distance_Å": 5.61, "neighbours": 2, "J_meV": -0.13}, {"pair": "Co–Co", "distance_Å": 5.64, "neighbours": 2, "J_meV": 0.16}, {"pair": "Co–Co", "distance_Å": 5.64, "neighbours": 4, "J_meV": 0.01}, {"pair": "Co–Co", "distance_Å": 6.3, "neighbours": 4, "J_meV": -0.01}, {"pair": "Co–Co", "distance_Å": 6.3, "neighbours": 4, "J_meV": 0.01}]}, "ground_state": {"method": "r²SCAN+U", "program": "dft", "energy_above_hull_meV_per_atom": 187, "magnetic_order": "ferromagnetic", "kind_of_order_is_decided_in_this_method": false}, "notes_on_the_results": {"notes": ["They are fitted to E = −Σ J e·e over pairs of unit vectors, so a positive J favours parallel spins. There are 11 couplings, out to 7.4 Å, which take in those of longer bonds. Of the couplings, 1 is too small to tell from none, and taken as none. The fit has no separate term for 3 bonds within that reach, the shortest at 7.41 Å, so their couplings are either missing or taken in by others. The fit misses the energies by 0.01 meV per spin, where those energies span 3.1 meV per spin.", "All of one atom's couplings add up to: Co +3.85 meV.", "Cooled in UppASD, the model ends in a spiral or canted state, 0.17 meV per spin below this order. That gain is 8.3% of the cooled state's energy. In that state the Co–Co pairs at 2.79 Å that are parallel in this order have a mean cosine of +0.57, and the Co–Co pairs at 4.86 Å that are parallel in this order have a mean cosine of −0.32.", "In a classical Monte Carlo (UppASD) the cooled state orders at 4.0 K, against 16 K in mean field. Since that state isn't the collinear order that was calculated, neither of its temperatures is given as a value.", "The remaining notes are on the crystal's structure and ground state.", "The magnetic order is undecided, since the lowest states are too close to rank with confidence."]}, "run_times": {"this_property": ["r²SCAN+U single point, 14 runs (spin-polarised): from 17 s (24 atoms, 48 k-points) to 50 s (48 atoms, 24 k-points) on 16 vCPUs, summing to 6.5 min.", "r²SCAN+U single point, 3 runs (24 atoms, 48 k-points, spin-polarised): 28 to 58 s each on 4 vCPUs (AMD EPYC), summing to 2.1 min.", "UppASD, classical Heisenberg Monte Carlo temperature scan with the model's ground state (6 spins and 96 couplings per cell, supercells of some thousands of spins): 25 s on 16 vCPUs (Intel Xeon).", "Together these used 2.0 vCPU-hours."]}}